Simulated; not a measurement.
{"formula": "CsBa2PaS5", "space_group": "Immm", "property": "electric field gradients and quadrupole couplings", "method": {"name": "r²SCAN+rVV10", "program": "dft", "known_error": "In our tests on 74 crystals, 83 quadrupole couplings of various elements lay typically 10% from the measured ones, and within 25% four times in five, though small ones can be far off."}, "notes": ["The gradients are for atoms at rest. Vzz is the tensor's principal value of largest size. A coupling is the size of eQVzz/h, for the isotope's tabulated quadrupole moment Q (Stone, IAEA, INDC(NDS)-0833, 2021). A site's number counts its element's sites in the structure's order. The gradients are calculated with harder PAW data than usual, which can change the gradients at elements other than Pa by about a tenth.", "Spin–orbit coupling is left out, which can move the gradients at and beside Pa. In our tests it moved some heavy elements' by next to nothing, and Bi's in Bi₂Se₃ by over half.", "The remaining notes are on the crystal's structure and ground state.", "Few compounds of Pa have been made, so a missing competing phase is likelier than usual.", "The gap in r²SCAN+rVV10 is typically 20 to 30% too narrow, by our tests.", "With spin–orbit coupling a gap in r²SCAN+rVV10 is usually too narrow, so it needn't be nearer the real one than the gap without."], "values": {"sites": {"Cs": {"Vzz_1e21_V_per_m2": 7.09, "asymmetry": 0.26, "isotope": "133Cs", "quadrupole_coupling_size_MHz": 0.588, "highest_NQR_line_MHz": 0.125}, "Ba": {"Vzz_1e21_V_per_m2": -5.99, "asymmetry": 0.65, "isotope": "137Ba", "quadrupole_coupling_size_MHz": 34.2, "highest_NQR_line_MHz": 18.3}, "Pa": {"Vzz_1e21_V_per_m2": -16.0, "asymmetry": 0.27, "Vzz_axis": "along c"}, "S1": {"Vzz_1e21_V_per_m2": -1.34, "asymmetry": 0.3, "isotope": "33S", "quadrupole_coupling_size_MHz": 2.24, "highest_NQR_line_MHz": 1.14}, "S2": {"Vzz_1e21_V_per_m2": 2.52, "asymmetry": 0.39, "isotope": "33S", "quadrupole_coupling_size_MHz": 4.23, "highest_NQR_line_MHz": 2.17}}}, "structure": {"cell": {"a": 5.199, "b": 7.716, "c": 14.744}, "sites": [["Cs", "2a", 0, 0, 0], ["Ba", "4j", 0.5, 0, 0.2864], ["Pa", "2c", 0.5, 0.5, 0], ["S", "2d", 0.5, 0, 0.5], ["S", "8l", 0, 0.2288, 0.3674]], "relaxed_in": "r²SCAN+rVV10", "starting_structure": "a calculated one from the Alexandria database"}, "ground_state": {"method": "r²SCAN+rVV10", "program": "dft", "energy_above_hull_meV_per_atom": 1, "magnetic_order": "none"}, "run_times": {"this_property": ["r²SCAN+rVV10 single point with electric field gradients (9 atoms, 135 k-points, 800 eV cutoff): 2.8 min on 4 vCPUs (AMD EPYC)."]}}